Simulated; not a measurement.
{"formula": "Ta6Co16Ge7", "space_group": "Fm-3m", "property": "Bader charges", "method": {"name": "r²SCAN, with Bader's analysis of the density", "program": "our DFT code", "known_error": "In our tests on over 100 crystals, our DFT code's and VASP's mean charges of an element differed by 0.01 e in the median, and by about 0.3 e at most, in perchlorates, where our DFT code's match a calculation with all the electrons."}, "notes": ["Sites are numbered by element in the order of the structure's list, and are given only where an element's atoms differ by 0.05 e or more.", "A Bader charge is not an oxidation state: in a salt it's usually smaller, and in an alloy it also counts how the atoms share the space.", "Our own script averages the atoms' charges, and gives any maximum of the density on a bond between two like atoms of a non-metal or metalloid to those atoms.", "Electrons between the atoms, as in an electride, count as an atom's unless the density has a maximum there.", "The values leave out spin–orbit coupling.", "The remaining notes are on the crystal's structure and ground state.", "r²SCAN puts the magnetic metals Cr, Fe and Co too low in energy beside many of their compounds, so one that has been made can seem unstable, most of all where that element is among its competing phases.", "r²SCAN can give a metal moments that are too large, or that the real one lacks, and can choose the wrong order."], "structure": {"cell": {"a": 11.321}, "sites": [["Ta", "24e", 0.2997, 0, 0], ["Co", "32f", 0.1188, 0.1188, 0.1188], ["Co", "32f", 0.3299, 0.3299, 0.3299], ["Ge", "4a", 0, 0, 0], ["Ge", "24d", 0, 0.25, 0.25]], "relaxed_in": "r²SCAN", "starting_structure": "a calculated one from the Materials Project"}, "values": {"mean_charges_e": {"Ta": 1.17, "Co": -0.34, "Ge": -0.22}, "charges_of_unlike_sites_e": {"Co1": -0.22, "Co2": -0.46, "Ge1": -0.07, "Ge2": -0.24}, "mean_basin_volumes_Å3": {"Ta": 15.0, "Co": 11.5, "Ge": 12.8}}, "ground_state": {"method": "r²SCAN", "program": "our DFT code", "energy_above_hull_meV_per_atom": 94, "magnetic_order": "antiferromagnetic"}, "run_times": {"this_property": ["Our DFT code, r²SCAN single point with Bader charges (29 atoms, 6×6×6 k-mesh, spin-polarised): 2.4 min on 16 vCPUs (AMD EPYC)."]}}